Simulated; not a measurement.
{"material": "amorphous Sb₃₃Ge₇S₅₀Se₁₀", "nominal_atomic_percent": {"Ge": 7.0, "S": 50.0, "Sb": 33.0, "Se": 10.0}, "how_its_cells_were_made": "A learned potential (a NEP) cooled 6 melts of about 100 atoms (starting temperature 1200 K) at 0.7 K/ps, under 0.3 GPa, and another, PET-MAD, annealed them. VASP, in r²SCAN+rVV10 without spin, then relaxed each glass's atoms and volume at 0 K. The melts were cooled under a load, which was chosen to bring six trial glasses near their measured densities. So fast a quench leaves more disorder than a real glass has, and the composition may really crystallise or unmix.", "cell": "Number 2 of 6. One cell's values scatter about the glass's.", "atoms_in_the_cell": {"Ge": 7, "S": 51, "Sb": 34, "Se": 10}, "structure": {"method": "A learned potential's quench, last relaxed in r²SCAN+rVV10 by our DFT code.", "cubic_cell_side_angstrom": 14.281, "positions_angstrom": {"Ge": [[6.97, 11.57, 8.63], [5.97, 0.68, 7.65], [3.39, 5.94, 8.72], [8.64, 9.02, 6.63], [12.07, 7.38, 2.91], [6.01, 11.36, 11.57], [2.23, 6.2, 4.19]], "S": [[0.99, 5.02, 13.62], [2.67, 6.14, 10.86], [1.06, 1.09, 10.98], [1.97, 10.74, 1.82], [6.39, 13.65, 12.35], [11.0, 11.08, 13.5], [7.78, 0.75, 1.32], [9.24, 7.99, 12.62], [11.7, 7.07, 5.08], [13.8, 13.83, 14.01], [11.96, 0.06, 11.11], [8.31, 5.5, 10.45], [5.99, 2.23, 6.05], [9.86, 12.04, 2.56], [8.66, 8.92, 4.4], [4.36, 11.61, 4.48], [9.96, 2.53, 6.39], [1.56, 11.06, 8.68], [3.78, 0.98, 3.45], [10.34, 10.05, 7.62], [0.75, 10.44, 5.08], [8.16, 11.1, 10.44], [13.36, 12.98, 3.01], [0.22, 4.17, 5.49], [6.67, 9.95, 7.12], [11.44, 2.59, 13.52], [6.41, 4.08, 0.7], [4.03, 5.27, 5.49], [2.71, 7.65, 7.55], [10.17, 2.92, 9.73], [6.14, 1.85, 9.52], [13.86, 5.65, 9.02], [13.72, 6.04, 2.23], [8.3, 3.39, 3.76], [13.67, 8.65, 7.34], [0.33, 9.93, 13.13], [6.49, 6.45, 3.11], [8.64, 6.95, 7.4], [0.72, 13.95, 6.06], [11.66, 5.52, 11.63], [5.61, 5.92, 8.75], [3.15, 4.89, 2.31], [11.12, 13.51, 5.61], [10.16, 6.54, 2.06], [2.78, 1.79, 14.26], [12.52, 9.44, 2.21], [3.47, 8.42, 4.14], [2.64, 12.77, 12.69], [13.23, 2.06, 7.99], [5.0, 11.97, 9.47], [2.66, 3.85, 8.35]], "Sb": [[3.45, 0.29, 11.24], [11.67, 11.35, 4.07], [12.92, 4.1, 3.56], [7.84, 0.59, 10.78], [3.54, 1.86, 5.76], [3.33, 5.43, 14.19], [12.73, 4.37, 7.23], [11.38, 0.09, 13.49], [5.85, 5.43, 11.12], [9.21, 1.02, 4.56], [5.57, 13.59, 3.51], [12.31, 9.07, 12.92], [10.91, 1.12, 8.18], [5.59, 4.13, 3.04], [9.53, 5.51, 12.69], [0.16, 13.22, 11.66], [9.01, 2.91, 1.48], [13.08, 0.56, 4.75], [1.18, 4.23, 10.3], [0.45, 2.56, 14.04], [9.32, 6.49, 4.41], [7.06, 8.01, 13.94], [5.4, 7.28, 5.19], [2.3, 13.8, 0.84], [4.31, 10.17, 2.44], [9.8, 10.04, 1.11], [8.37, 8.04, 9.89], [12.16, 2.95, 11.16], [6.05, 1.6, 14.07], [1.02, 8.68, 9.17], [11.14, 8.04, 8.97], [13.93, 11.13, 7.16], [1.47, 12.54, 4.09], [1.01, 8.67, 0.85]], "Se": [[7.31, 10.53, 0.12], [7.83, 13.48, 7.41], [5.68, 8.0, 11.74], [12.45, 9.79, 10.45], [7.8, 2.6, 12.41], [3.34, 8.05, 14.16], [4.85, 12.94, 1.08], [3.83, 14.03, 7.26], [10.92, 1.38, 2.61], [0.33, 2.44, 2.45]]}}, "density": {"method": "The volume that VASP's r²SCAN+rVV10 gave after the learned potential's quench.", "known_error": "It was about 4% under the measured density in 32 chalcogenide glasses and films.", "g_per_cm3": 4.03}, "thermal_conductivity": {"method": "Calculated by the harmonic theory of Allen and Feldman, in r²SCAN+rVV10 without spin, by our plane-wave PAW DFT code. That relaxed the cell's atoms again at its volume, to 0.003 eV/Å, and found its force constants by perturbation theory, at 300 eV and Γ. They were interpolated to 4×4×4 wavevectors. The long-ranged forces of the Born charges are left out in this cell, where the filled and empty levels at that k-point, which may be a defect's, lie within 0.5 eV, and the levels there are smeared by 0.05 eV. A mode's diffusivity sums its couplings to the others by the heat flux, and we gave that sum's delta function a Gaussian's standard deviation of 0.46 meV, which is four spacings of the lower half of the modes. The modes have Bose–Einstein statistics, and the structure is frozen at every temperature. Anharmonicity, the long free paths of sound waves, any electrons' heat and a film's interfaces are left out.", "known_error": "It usually reads low, and it failed its check on changes. For about 35 chalcogenide glasses and films at room temperature, it gave a median of about 0.75 of the measured value, and 0.6 to 1.15 for eight in ten. Most bulk selenides read about 0.7, as did Ge₂Sb₂Te₅, the best-measured film, while one laboratory's films and two Te-rich glasses mostly read high. It followed the changes among bulk Ge–Ga–Se glasses, but among like tellurides it did worse than assuming none. Other temperatures are unchecked, and many such glasses soften or crystallise below 600 K.", "cautions": ["Some of these results are doubtful; see the notes after them."], "at_300_k_w_per_m_k": 0.177, "along_x_y_and_z_at_300_k_w_per_m_k": [0.173, 0.162, 0.194], "by_temperature_w_per_m_k": {"100 K": 0.152, "150 K": 0.165, "200 K": 0.171, "250 K": 0.175, "300 K": 0.177, "400 K": 0.179, "500 K": 0.18, "600 K": 0.18}, "notes_on_the_results": {"cautions": ["In this cell, some interpolated modes away from Γ are imaginary, and are left out."]}}, "run_times": ["r²SCAN+rVV10 relaxation, perturbation theory and Allen–Feldman sums in our DFT code (102 atoms): 767 s on 16 vCPUs (AMD EPYC)."]}